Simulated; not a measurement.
{"formula": "Sr2FeO3F", "space_group": "P4/nmm", "property": "magnetic ground state among collinear orders", "method": {"name": "r²SCAN+U (U = 2.5 eV on Fe)", "program": "dft", "known_error": "On oxides and halides with a U in our tests, it told rightly whether a magnet has a net moment or is an antiferromagnet in 158 of 184, missed measured ordered moments by 0.3 μB on average, and gave an order to 10 of 11 that really have none."}, "notes": ["The moments are spins alone, and a site's is that within a sphere whose radius is about 0.4 of its atom's shortest bond.", "A label such as O1 counts that element's sites, in the structure's order.", "In our tests on oxides, the gap in r²SCAN with a U missed measured ones by 0.5 eV on average, and was about as often too wide as too narrow."], "caution": "Some of these results are doubtful; see the notes after them.", "structure": {"origin_choice": 2, "cell": {"a": 3.865, "c": 13.154}, "sites": [["Sr", "2c", 0.25, 0.25, 0.1045], ["Sr", "2c", 0.25, 0.25, 0.3771], ["Fe", "2c", 0.25, 0.25, 0.7719], ["O", "2c", 0.25, 0.25, 0.9174], ["O", "4f", 0.75, 0.25, 0.2544], ["F", "2c", 0.25, 0.25, 0.5658]], "relaxed_in": "r²SCAN+U (U = 2.5 eV on Fe)", "starting_structure": "a measured one from the Crystallography Open Database"}, "values": {"magnetic_order": "antiferromagnetic", "kind_of_order_is_decided_in_this_method": true, "net_moment_μB_per_formula_unit": 0.0, "site_moments_μB": {"Fe": [3.78, -3.78], "O1": [0.17, -0.17]}, "list_of_orders": [{"order": "the ground state's order (spins opposed in all of the Fe–Fe pairs at 3.89 Å, half at 6.58 Å and half at 7.64 Å)", "energy_meV_per_magnetic_atom": -209}, {"order": "spins opposed in half of the Fe–Fe pairs at 3.89 Å, half at 6.58 Å and half at 7.64 Å", "energy_meV_per_magnetic_atom": -115}, {"order": "spins opposed in none of the Fe–Fe pairs at 3.89 Å, all at 6.58 Å and all at 7.64 Å", "energy_meV_per_magnetic_atom": -1.2}, {"order": "spins opposed in none of the Fe–Fe pairs at 3.89 Å, all at 6.58 Å and none at 7.64 Å", "energy_meV_per_magnetic_atom": -1.1}, {"order": "parallel spins", "energy_meV_per_magnetic_atom": 0}]}, "ground_state": {"method": "r²SCAN+U", "program": "dft", "energy_above_hull_meV_per_atom": 3}, "notes_on_the_results": {"notes": ["By their coarse meshes of k-points, the list's energies can be several meV off.", "Spins are opposed in all of the Fe–Fe pairs at 3.86 Å and in none at 5.47 Å. The spins form alternating (110) layers, 2.7 Å apart. The pairs that O bridges at over 140° are Fe–O–Fe at 3.86 Å (160°), all opposed.", "This is the lowest state found from seven collinear starts. The list's distances and energies, per Fe, are from rougher runs with fewer k-points, on the structure relaxed from parallel spins. With the two compared states relaxed and with the full k-points, this state lies 214 meV per Fe below parallel spins. The list leaves out further states, from −0.1 up."]}}